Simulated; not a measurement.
{"material": "amorphous SiO₂/largely crystalline HfO₂ with an oxide layer of 75% Zr and 25% La", "family": "dipole layers between amorphous silica and largely crystalline hafnia", "design": {"dopant": "La", "codopant": "Zr", "share": 75}, "added_cations_1e14_per_cm2": {"La": 1.81, "Zr": 5.44}, "method": "Learned potentials made this structure. NEP89 quenched the two films, and PET-MAD relaxed them, and then, with every mass set to 25 u, melted the middle of the stack at 5000 K, held it at 3200 K for 4.5 ps, cooled it to 1400 K in 9 ps and then to 100 K, and relaxed it. r²SCAN at 500 eV (PAW, Γ point, dipole correction) then relaxed it for up to 12 steps, towards 0.12 eV/Å. Atoms tagged 0 stayed where the potentials put them, and those tagged 2 moved as one body. The undoped stacks' and crystalline oxides' values were calculated beforehand in the DFT code, with the same PAW files. A threshold shift is the vacuum step of a blank, which is the same stack with a layer of HfO₂, less this stack's.", "check_against_measurements": "This method missed its check: for six elements, differences between mean shifts were 0.32 V off, where 0.25 was allowed and predicting no change gives 0.44. That supports a large change's direction, and not its size. The other quantities are unchecked. No measured shift was compared for Zr.", "limits": "There is no silicon channel, gate metal or fixed charge, and the layer was put at the interface by hand. The potentials have no explicit long-range electrostatics. PET-MAD's energies favour large dipoles more than r²SCAN's do, so it probably exaggerates differences between layers. The slab's free faces can set its gap. The melt's height is fixed by an assumed volume for each oxide, which the added thickness mostly repeats.", "note": "This is one small glass. Its step scatters from glass to glass by 0.6 to 1.2 V, depending on the layer, so only the mean of many is a prediction. A state's shares are as the DFT code divides it among the atoms, and another division would give other shares.", "zero_of_the_shifts": "The blank only adds HfO₂ to HfO₂, which should shift nothing, yet its vacuum step lies 0.26 ± 0.05 V from that of the stack with no layer, for an unknown cause. So the zero of these shifts is unsure by about that much, and those from the blank were mostly more negative than the measured ones. This layer's mean shift is negative from the blank and positive from the stack with no layer, so the calculation doesn't show which way it moves a threshold.", "threshold_shift_of_all_cells_V": {"mean": -0.254, "standard_error": 0.067, "cells": 128, "mean_from_the_stack_with_no_layer": 0.01}, "r2SCAN": {"vacuum_step_hafnia_less_silica_eV": -0.954, "slab_gap_eV": 3.671, "highest_filled_state_shares": {"O": 0.94, "Si": 0.04, "Hf": 0.0, "Zr": 0.0, "La": 0.02}, "lowest_empty_state_shares": {"O": 0.48, "Si": 0.27, "Hf": 0.06, "Zr": 0.05, "La": 0.14}, "threshold_shift_V": -0.887, "largest_force_left_eV_per_angstrom": 0.171, "dopants": {"La": {"effective_coordination_number": 4.61, "oxygen_bond_angstrom": 2.453, "share_of_its_oxygens_on_Si": 0.58, "share_of_its_oxygens_on_Hf": 0.58}, "Zr": {"effective_coordination_number": 5.33, "oxygen_bond_angstrom": 2.08, "share_of_its_oxygens_on_Si": 0.28, "share_of_its_oxygens_on_Hf": 0.76}}, "Si_O_Si_bridges": 42, "oxygens_on_one_Si": 12, "O_O_bonds": 0}, "structure_from_the_learned_potentials": {"cell_angstrom": [10.5, 10.5, 30.0], "elements": "O Si O Si O O Si Si O Si O Si O O O O Si O O O O Si Si O O O Si O O O O O Si O O O O Si O O O O Si O O Si Si Si O O O Si O O Si O O O O O O Si Si O O O O O Si Si Si Si O Hf O O Hf O O O Hf Hf O O O Hf O Hf O Hf O O Hf O O O O Hf O O O O O Hf Hf O O Hf Hf O O Hf Hf O Hf O O Hf O O O O O O O O Hf O Hf O Hf O O O O O O Hf O O O Hf Hf Hf O O O O O Zr O La Zr O Zr Zr Zr O O La O O Zr O O O O", "tags": "00111000011111000101011110011001010101110110101111110011011000000000001111222222211212111121222212111111212122222222212111122221112212121111211111111111111111111111111", "positions_angstrom": [[10.264, 2.8, 5.762], [2.263, 7.018, 7.306], [0.268, 8.29, 12.516], [7.834, 0.086, 12.481], [2.58, 8.994, 11.878], [3.798, 2.827, 8.551], [10.419, 5.594, 7.802], [8.931, 3.667, 6.271], [3.517, 6.931, 6.303], [5.48, 5.096, 14.189], [4.9, 1.608, 10.476], [3.867, 2.873, 10.171], [6.342, 3.889, 14.8], [2.4, 3.088, 10.737], [2.628, 7.058, 8.887], [5.298, 7.05, 8.127], [6.586, 6.3, 8.719], [9.116, 0.992, 12.975], [7.691, 7.498, 8.784], [8.223, 9.01, 12.699], [1.378, 5.684, 7.123], [10.456, 1.186, 13.971], [1.142, 9.612, 12.305], [9.005, 3.905, 14.917], [9.447, 1.66, 9.855], [4.754, 1.205, 6.61], [3.985, 2.627, 6.947], [7.178, 0.318, 10.974], [4.454, 4.402, 10.71], [5.816, 10.239, 8.58], [1.142, 0.468, 6.392], [5.693, 6.485, 15.023], [9.658, 3.0, 8.832], [1.064, 0.001, 13.652], [2.437, 2.69, 6.398], [3.984, 1.328, 13.571], [10.167, 6.987, 8.578], [9.253, 7.715, 12.567], [4.281, 6.952, 11.596], [6.582, 0.492, 13.444], [7.506, 3.908, 5.484], [0.568, 0.101, 11.173], [5.744, 0.214, 10.171], [3.308, 9.922, 7.702], [7.348, 2.061, 16.195], [5.055, 7.336, 6.54], [10.343, 0.158, 9.737], [9.081, 7.802, 9.524], [6.458, 5.891, 10.253], [3.844, 2.334, 16.152], [9.254, 9.418, 9.62], [4.12, 8.589, 11.86], [1.452, 8.335, 6.798], [1.031, 9.946, 8.799], [5.316, 5.639, 11.327], [5.14, 10.33, 15.507], [5.306, 8.948, 6.316], [4.972, 9.44, 10.828], [4.668, 9.119, 13.366], [5.923, 6.235, 5.674], [10.247, 4.506, 8.984], [1.723, 9.815, 7.377], [6.281, 4.722, 6.246], [6.855, 5.044, 7.735], [4.933, 3.802, 6.318], [8.547, 2.899, 7.653], [9.44, 5.187, 6.58], [0.447, 2.175, 8.247], [0.943, 2.064, 6.677], [4.836, 10.209, 7.275], [5.066, 0.214, 13.909], [7.638, 3.624, 15.708], [2.028, 7.947, 18.719], [0.528, 9.174, 19.386], [0.523, 6.305, 24.452], [0.518, 8.746, 24.514], [9.272, 2.359, 24.091], [2.269, 6.354, 22.493], [4.018, 6.304, 24.451], [2.27, 1.106, 22.509], [2.269, 7.6, 24.082], [9.222, 1.392, 20.399], [3.893, 7.717, 20.502], [9.269, 9.079, 22.7], [6.996, 0.601, 18.369], [5.772, 2.358, 24.091], [4.548, 0.549, 18.487], [5.733, 1.292, 20.196], [9.27, 2.682, 18.629], [4.048, 4.109, 18.954], [5.766, 6.358, 22.493], [9.16, 6.644, 13.775], [0.522, 4.941, 22.975], [2.27, 3.824, 22.694], [7.52, 8.747, 24.516], [0.52, 3.503, 24.51], [7.577, 10.442, 20.795], [9.27, 7.602, 24.084], [7.665, 5.168, 20.844], [0.488, 5.14, 20.846], [5.71, 2.903, 18.462], [9.542, 0.056, 18.802], [0.396, 10.435, 20.936], [9.278, 6.558, 20.424], [4.02, 10.193, 22.992], [0.501, 7.713, 20.786], [9.272, 6.354, 22.497], [0.092, 4.99, 14.32], [7.521, 10.194, 22.994], [5.771, 3.829, 22.696], [7.521, 1.061, 24.468], [2.27, 2.356, 24.092], [0.52, 10.193, 22.992], [9.274, 3.824, 22.692], [7.523, 4.941, 22.973], [0.523, 1.059, 24.468], [4.018, 8.745, 24.512], [7.67, 9.22, 19.117], [4.021, 1.059, 24.467], [2.829, 7.258, 15.13], [4.167, 2.522, 20.501], [0.494, 2.433, 20.621], [8.112, 9.264, 16.911], [5.771, 9.083, 22.704], [7.524, 3.504, 24.506], [5.77, 1.11, 22.509], [5.769, 7.601, 24.082], [5.864, 5.399, 19.067], [2.181, 6.564, 20.357], [5.839, 8.497, 19.12], [4.02, 4.94, 22.975], [2.269, 9.079, 22.701], [7.44, 2.506, 20.456], [9.271, 1.105, 22.511], [9.364, 7.957, 18.779], [7.518, 6.306, 24.446], [2.07, 10.476, 18.993], [2.404, 1.433, 20.371], [7.616, 7.718, 20.617], [4.064, 10.466, 20.849], [4.019, 3.502, 24.508], [5.393, 1.416, 16.965], [7.5, 4.072, 19.079], [5.764, 6.825, 20.429], [9.935, 0.916, 15.492], [0.834, 2.57, 13.913], [4.174, 8.311, 17.222], [7.595, 4.598, 17.001], [3.81, 5.197, 20.692], [2.256, 6.018, 16.639], [1.772, 5.429, 18.67], [8.655, 6.8, 16.642], [3.783, 9.165, 19.0], [1.742, 4.421, 15.466], [2.929, 2.91, 14.518], [8.697, 0.667, 17.002], [0.454, 3.883, 19.199], [2.274, 2.925, 18.876], [0.931, 5.283, 12.59], [1.973, 5.468, 10.671], [3.858, 5.071, 17.207], [9.086, 7.146, 11.02], [4.525, 8.093, 15.381], [6.074, 5.376, 12.698], [9.272, 5.295, 18.811], [0.16, 6.27, 16.038], [3.995, 4.491, 13.954]]}, "structure_after_r2SCAN": {"cell_angstrom": [10.5, 10.5, 30.0], "elements": "O Si O Si O O Si Si O Si O Si O O O O Si O O O O Si Si O O O Si O O O O O Si O O O O Si O O O O Si O O Si Si Si O O O Si O O Si O O O O O O Si Si O O O O O Si Si Si Si O Hf O O Hf O O O Hf Hf O O O Hf O Hf O Hf O O Hf O O O O Hf O O O O O Hf Hf O O Hf Hf O O Hf Hf O Hf O O Hf O O O O O O O O Hf O Hf O Hf O O O O O O Hf O O O Hf Hf Hf O O O O O Zr O La Zr O Zr Zr Zr O O La O O Zr O O O O", "tags": "00111000011111000101011110011001010101110110101111110011011000000000001111222222211212111121222212111111212122222222212111122221112212121111211111111111111111111111111", "positions_angstrom": [[10.264, 2.8, 5.762], [2.263, 7.018, 7.306], [-0.014, 8.262, 12.748], [7.583, -0.196, 12.489], [2.302, 8.708, 11.812], [3.798, 2.827, 8.551], [10.419, 5.594, 7.802], [8.931, 3.667, 6.271], [3.517, 6.931, 6.303], [5.202, 4.791, 13.997], [4.847, 1.543, 10.473], [3.836, 2.801, 10.162], [6.033, 3.5, 14.459], [2.389, 2.974, 10.797], [2.628, 7.058, 8.887], [5.298, 7.05, 8.127], [6.586, 6.3, 8.719], [8.891, 0.674, 12.935], [7.691, 7.498, 8.784], [7.9, 8.714, 12.674], [1.378, 5.684, 7.123], [10.184, 0.953, 13.945], [0.958, 9.468, 12.346], [8.648, 3.688, 14.883], [9.452, 1.651, 9.854], [4.754, 1.205, 6.61], [3.985, 2.627, 6.947], [7.002, 0.094, 10.984], [4.426, 4.328, 10.583], [5.816, 10.239, 8.58], [1.142, 0.468, 6.392], [5.419, 6.105, 14.963], [9.658, 3.0, 8.832], [0.961, -0.08, 13.665], [2.437, 2.69, 6.398], [3.74, 1.035, 13.366], [10.167, 6.987, 8.578], [9.05, 7.531, 12.559], [4.141, 6.826, 11.418], [6.333, 0.194, 13.455], [7.506, 3.908, 5.484], [0.47, -0.014, 11.202], [5.597, 0.12, 10.158], [3.308, 9.922, 7.702], [6.895, 1.698, 15.966], [5.055, 7.336, 6.54], [10.319, 0.129, 9.739], [9.081, 7.793, 9.509], [6.444, 5.871, 10.242], [3.442, 2.062, 15.901], [9.228, 9.405, 9.587], [3.872, 8.433, 11.672], [1.452, 8.335, 6.798], [1.031, 9.946, 8.799], [5.231, 5.568, 11.218], [4.695, 9.947, 15.353], [5.306, 8.948, 6.316], [4.653, 9.398, 10.688], [4.453, 8.838, 13.18], [5.923, 6.235, 5.674], [10.247, 4.506, 8.984], [1.723, 9.815, 7.377], [6.281, 4.722, 6.246], [6.855, 5.044, 7.735], [4.933, 3.802, 6.318], [8.547, 2.899, 7.653], [9.44, 5.187, 6.58], [0.447, 2.175, 8.247], [0.943, 2.064, 6.677], [4.836, 10.209, 7.275], [4.775, -0.09, 13.776], [7.226, 3.258, 15.511], [1.414, 7.395, 18.371], [-0.063, 8.661, 19.093], [-0.071, 5.801, 24.146], [-0.076, 8.242, 24.208], [8.679, 1.854, 23.785], [1.675, 5.85, 22.188], [3.425, 5.8, 24.145], [1.676, 0.602, 22.204], [1.675, 7.096, 23.777], [8.627, 0.903, 20.113], [3.295, 7.242, 20.17], [8.675, 8.575, 22.395], [6.45, 0.146, 18.063], [5.178, 1.854, 23.786], [3.99, 0.059, 18.181], [5.135, 0.825, 19.936], [8.684, 2.138, 18.298], [3.407, 3.661, 18.663], [5.173, 5.854, 22.187], [8.865, 6.385, 13.674], [-0.072, 4.437, 22.67], [1.676, 3.32, 22.388], [6.927, 8.243, 24.21], [-0.074, 2.999, 24.204], [6.974, 9.94, 20.482], [8.676, 7.098, 23.778], [7.098, 4.69, 20.555], [-0.077, 4.645, 20.54], [5.132, 2.45, 18.244], [8.96, -0.456, 18.558], [-0.158, 9.944, 20.63], [8.696, 6.057, 20.116], [3.426, 9.689, 22.686], [-0.08, 7.222, 20.489], [8.679, 5.85, 22.191], [-0.159, 4.639, 14.169], [6.927, 9.69, 22.688], [5.178, 3.325, 22.391], [6.928, 0.557, 24.163], [1.677, 1.852, 23.786], [-0.074, 9.689, 22.687], [8.68, 3.32, 22.386], [6.93, 4.437, 22.667], [-0.07, 0.555, 24.162], [3.424, 8.241, 24.206], [7.08, 8.732, 18.781], [3.428, 0.555, 24.161], [2.58, 6.827, 14.653], [3.556, 2.024, 20.228], [-0.1, 1.947, 20.305], [7.626, 8.851, 16.59], [5.177, 8.579, 22.398], [6.93, 2.999, 24.201], [5.177, 0.606, 22.204], [5.176, 7.097, 23.777], [5.28, 4.913, 18.838], [1.595, 6.052, 20.071], [5.245, 8.0, 18.73], [3.426, 4.436, 22.669], [1.675, 8.575, 22.395], [6.866, 2.02, 20.174], [8.677, 0.601, 22.205], [8.781, 7.454, 18.471], [6.924, 5.802, 24.141], [1.498, 9.941, 18.69], [1.806, 0.92, 20.065], [7.024, 7.238, 20.28], [3.476, 9.957, 20.536], [3.426, 2.998, 24.202], [4.907, 1.029, 16.758], [6.911, 3.608, 18.81], [5.176, 6.361, 20.135], [9.629, 0.633, 15.436], [0.422, 2.403, 13.804], [3.415, 7.693, 16.891], [6.994, 4.221, 16.784], [3.229, 4.713, 20.424], [1.934, 5.919, 16.487], [1.327, 4.858, 18.417], [8.221, 6.395, 16.211], [3.203, 8.68, 18.687], [1.53, 4.214, 15.187], [2.618, 2.679, 14.258], [8.205, 0.287, 16.782], [-0.105, 3.378, 18.877], [1.701, 2.369, 18.558], [0.623, 5.062, 12.433], [1.916, 5.341, 10.707], [3.404, 4.767, 17.0], [9.102, 7.085, 10.974], [4.173, 7.691, 15.112], [5.907, 5.28, 12.615], [8.739, 4.76, 18.548], [-0.134, 5.949, 15.878], [3.736, 4.227, 13.63]]}, "run_times": ["melt and quench of 2 cells with the learned potential PET-MAD, 64 runs (167 atoms): 2,457 to 5,868 s each on 4 vCPUs (AMD EPYC, Intel Xeon).", "r²SCAN relaxation, 128 runs (167 atoms): 83 to 925 s each on 16 vCPUs (AMD EPYC, Intel Xeon).", "HSE06 single point, 4 runs (167 atoms): 431 to 597 s each on 16 vCPUs (AMD EPYC)."]}